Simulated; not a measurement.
{"formula": "Ca6SnO8", "space_group": "Fm-3m", "property": "point defect", "of": {"defect": "Li on Ca's site"}, "method": {"name": "DD-RSH-CAM supercell at one k-point, with the atoms held where r²SCAN left them after a search in PBEsol, and corrected for its size", "program": "VASP 6.6.1, with our DFT code for the band gap and the permittivities, and pydefect 0.10.1 for the correction", "known_error": "Four deep acceptors' levels were 0.4 to 1.2 eV deeper than measured."}, "notes": ["This Li has no valence electron left to give once the defect's charge is −1, so at +1 the further holes are on the host's atoms. Only the nearest neighbours are listed, so longer bonds may be left out.", "In our tests on nine oxides of Zn, Cd or main-group metals, DD-RSH-CAM's gap was always wider than the measured one, by 0.7 eV on average. So this gap may be too wide, and levels may lie nearer one edge or both than is given.", "The remaining notes are on the crystal's structure and ground state.", "The gap in r²SCAN is typically 20 to 30% too narrow, by our tests."], "caution": "Some of these results are doubtful; see the notes after them.", "structure": {"cell": {"a": 9.521}, "sites": [["Ca", "24d", 0, 0.25, 0.25], ["Sn", "4a", 0, 0, 0], ["O", "8c", 0.25, 0.25, 0.25], ["O", "24e", 0.2208, 0, 0]], "relaxed_in": "r²SCAN", "starting_structure": "a calculated one, made by putting other elements into a structure from the Materials Project or the Crystallography Open Database and relaxing it with the learned potential PET-OMat"}, "values": {"host_band_gap_eV": 6.53, "stable_charges": null, "transition_levels": [{"charges": "+2/+1", "above_valence_band_eV": null, "below_conduction_band_eV": null}, {"charges": "+1/-1", "above_valence_band_eV": null, "below_conduction_band_eV": null}]}, "ground_state": {"method": "r²SCAN", "program": "our DFT code", "energy_above_hull_meV_per_atom": 14, "magnetic_order": "none"}, "notes_on_the_results": {"notes": ["Charges from +3 to −1 were calculated, in a supercell of 60 atoms whose images lie 9.5 Å apart. There, at one mean-value k-point, away from Γ, VASP relaxed 15 defect structures with PBEsol, and then, with r²SCAN, the best at each charge that the defect held. A relaxation stops, often at its first step in the second functional, once it is predicted to gain under 4 meV more in the first or 8 meV in the second, and that gain is counted. One that runs out of steps may have up to 50 meV left. The size correction (after Kumagai and Oba) uses a static permittivity of 11.1.", "VASP then ran DD-RSH-CAM on five of the defect's structures and on the perfect cell, with the atoms held. Those are the states that were stable in r²SCAN or might become so, and the hybrid hasn't tested any other charge. The valence-band top is the perfect cell's highest level, moved by r²SCAN's step from its k-point to the true top, and the gap of 6.5 eV is DD-RSH-CAM's by our DFT code. These values leave out spin–orbit coupling, which hardly changes the ground state's gap. DD-RSH-CAM's share of exact exchange falls from 100% at short range to 30% at long range, which is the inverse of the crystal's electronic permittivity, and is half way between at 0.3 Å.", "The study in r²SCAN has these doubts. The closed shell at a charge of +1 came out unstable beside a stable open one, from whose structure it wasn't started. So a lower form or spin of it may have been missed, and its energy and levels aren't settled. By this method a hole also traps itself in the perfect crystal, by 0.58 eV, so no more than the rest of its depth binds it to the defect. The hybrid ran only on its structures, so a level beside a charge of +1 isn't settled here either.", "As the Fermi level rises through the gap, the defect's charge seems to go from +2 to +1, then −1. (+2/+1) isn't settled, and came out 1.29 eV above the valence-band top and 5.24 eV below the conduction-band bottom. (+1/−1) isn't settled, and came out 1.93 eV above the valence-band top and 4.60 eV below the conduction-band bottom. It takes more than one electron at once (negative U), and there the charge 0 lies 0.12 eV higher.", "Counting from the valence-band top, the study from r²SCAN's energies, in HSE06's gap of 4.9 eV, has (+2/0) unsettled at 0.41 eV; (0/−1) at 1.09 eV. That puts (0/−1) 3.81 eV below HSE06's conduction-band bottom. That study's energy at a charge of 0 isn't plain r²SCAN's, whose self-interaction tends to spread a carrier. The trapped hole's energy is taken from its orbital, as calculated in the same structure without that carrier. Not all of that study's levels are settled.", "At a charge of −1, it has 6 O at 2.39 to 2.45 Å, where Ca had 6 O at 2.39 Å. At a charge of +1, it has 4 O at 1.88 to 2.12 Å, where Ca had 6 O at 2.39 Å (of which 2 O are now 2.94 Å away), and lies 0.6 Å off the site, and one O atom has moved 2.2 Å off its site, and two O have formed a bond of 1.49 Å. At a charge of +2, with one unpaired electron and 59% of the atoms' spin on one O, it has 4 O at 1.88 to 2.12 Å, where Ca had 6 O at 2.39 Å (of which 2 O are now 2.87 to 2.90 Å away), and lies 0.6 Å off the site, and one O atom has moved 2.2 Å off its site, and two O have formed a bond of 1.42 Å.", "At a charge of +2, DD-RSH-CAM leaves a force of 2.9 eV/Å, net of any in the perfect cell, on an atom, so that state might gain up to some tenths of an eV by relaxing. With self-interaction taken out, the study in r²SCAN traps a hole 1.09 eV from the valence-band top, at a charge of 0. Methods can differ by half an eV or more on such a carrier, even on one structure."]}, "run_times": {"this_property": ["Our DFT code, r²SCAN DFPT permittivity and Born charges with their ground state (15 atoms, 4×4×4 k-mesh, further k-points of its own for the field's response): 12 s on 16 vCPUs (AMD EPYC).", "Our DFT code, RPA@r²SCAN dielectric matrix at one q-point with its ground state (15 atoms, 4 k-points, 900 empty bands, 150 eV screening cutoff): 14 s on 16 vCPUs (AMD EPYC).", "Our DFT code, DD-RSH-CAM single point (15 atoms, 3×3×3 k-mesh): 16 s on 16 vCPUs (AMD EPYC).", "Our DFT code, DD-RSH-CAM's screened stand-in single point with band energies (15 atoms, 3×3×3 k-mesh, bands at 1 k-point): 23 s on 16 vCPUs (AMD EPYC).", "Our DFT code, r²SCAN single point (15 atoms, 4×4×4 k-mesh): 5 s on 4 vCPUs (Intel Xeon).", "Our DFT code, HSE06 single point with band energies (15 atoms, 3×3×3 k-mesh, bands at 1 k-point): 18 s on 16 vCPUs (AMD EPYC).", "Our DFT code, r²SCAN single point with band energies (15 atoms, 5×5×5 k-mesh, bands at 4 k-points): 10 s on 4 vCPUs (AMD EPYC).", "Our DFT code, r²SCAN DFPT Γ-point phonons, permittivity and Born charges with their ground state (15 atoms, 4×4×4 k-mesh, further k-points of its own for the field's response): 35 s on 16 vCPUs (Intel Xeon).", "pydefect, finite-size charge corrections, 22 runs: 2 to 4 s each on 4 vCPUs (AMD EPYC), summing to 64 s.", "Its runs, timed or not, include those on the perfect crystal, and the semilocal search for the defect's structures."]}}